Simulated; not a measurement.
{"series": "Crystals of M(C13H14Si)(NMe2)2 (C13H14Si is c1c[cH-]c([Si]2(c3cc[cH-]c3)CCC2)c1; NMe2 is C[N-]C)", "what_changes": "the metal M, or the crystal's form", "about": "These values are gathered from the members' own records, and the series may have further members that aren't given here. A pair of members is compared in the methods that have both. The methods disagree on it if two put it in opposite orders, each by more than any stated margin, and it's otherwise too close to tell if one is within that margin. Signs are counted likewise. A percentage is null where the mean size is within the margin. Agreement between methods doesn't show that they're right.", "quantities": [{"quantity": "the static energy of sublimation, in kJ/mol", "methods_and_checks": ["Plane-wave PAW DFT in VASP 6.6.1, at 520 eV, without spin–orbit coupling. rev-vdW-DF2 relaxed the crystal, with its cell and in its starting symmetry unless a mode at Γ proved clearly unstable, and the free molecule. r²SCAN-D4, r²SCAN+rVV10 and, in all but the dearest crystals, PBE0-D4 are single points on those structures. The compound is taken to stay this crystal and to evaporate whole: melting, other crystal forms, the loss of a ligand and decomposition weren't calculated, so a value doesn't show that it can be sublimed. In a check against measurements, rev-vdW-DF2 met our marks for enthalpies and temperatures, but missed our mark for changes between like compounds. They're mostly halides, carbonyls, cyclopentadienyls and β-diketonates, with no amide or alkoxide. Some vibrations, single points and gases' shapes were redone after its first scores. On 69 measured crystals the enthalpy's mean error was 13% in rev-vdW-DF2, 13% in r²SCAN-D4, 19% in r²SCAN+rVV10 and 11% in PBE0-D4, with biases of +8%, +3%, +17% and +3%. Part of that is the measurements', as two of one compound differ by 13% on average, in the 39 that have several. In rev-vdW-DF2 the change between 92 like pairs was off by 14 kJ/mol (81% of its mean size), with the right sign in 40 of the 53 changes of 10 kJ/mol or more. On 29, the kelvins at which a measured pressure is reached were off by 8%, 12%, 8% and 12%, in that order of methods, and the pressures by a mean 1.0, 1.6, 1.0 and 1.7 powers of ten. For the 16 metal-organics, hypothetical packings included, log10 of the calculated pressure over the measured one averaged +1.2, +1.9, +0.1 and +2.4, and 9 M(acac)3's entropies of sublimation were 12 to 20% too high, which r²SCAN+rVV10's high enthalpies offset. Hypothetical packings were off by 24% in 25 enthalpies and 15% in 6 temperatures, in rev-vdW-DF2. The worst temperature, ZrBr4's, was off by -44%."], "members": [{"member": "Ti(C13H14Si)(NMe2)2 in P-1, hypothetical, packed as its analogue in COD 4077259", "rev-vdW-DF2": 128.4, "r²SCAN-D4": 111.2, "r²SCAN+rVV10": 131.7, "PBE0-D4": 105.0}, {"member": "Zr(C13H14Si)(NMe2)2 in P-1, COD 4077259", "rev-vdW-DF2": 127.6, "r²SCAN-D4": 109.0, "r²SCAN+rVV10": 130.2, "PBE0-D4": 103.9}, {"member": "Hf(C13H14Si)(NMe2)2 in P-1, hypothetical, packed as its analogue in COD 4077259", "rev-vdW-DF2": 128.1, "r²SCAN-D4": 108.9, "r²SCAN+rVV10": 130.7, "PBE0-D4": 103.9}], "agreement": {"margin": 2.0, "all methods": {"on_each_member's_sign": {"agree": 3, "disagree": 0}, "on_each_pair's_order": {"agree": 0, "disagree": 0, "too_close_to_tell": 3}}, "r²SCAN-D4 against rev-vdW-DF2": {"on_each_member's_sign": {"agree": 3, "disagree": 0}, "on_each_pair's_order": {"agree": 0, "disagree": 0, "too_close_to_tell": 3}, "mean_difference": -18.3, "mean_absolute_difference_as_percent_of_the_mean_size": 14.3, "mean_absolute_difference_in_changes_between_members_as_percent_of_their_mean_size": null}, "r²SCAN+rVV10 against rev-vdW-DF2": {"on_each_member's_sign": {"agree": 3, "disagree": 0}, "on_each_pair's_order": {"agree": 0, "disagree": 0, "too_close_to_tell": 3}, "mean_difference": 2.83, "mean_absolute_difference_as_percent_of_the_mean_size": 2.2, "mean_absolute_difference_in_changes_between_members_as_percent_of_their_mean_size": null}, "PBE0-D4 against rev-vdW-DF2": {"on_each_member's_sign": {"agree": 3, "disagree": 0}, "on_each_pair's_order": {"agree": 0, "disagree": 0, "too_close_to_tell": 3}, "mean_difference": -23.8, "mean_absolute_difference_as_percent_of_the_mean_size": 18.6, "mean_absolute_difference_in_changes_between_members_as_percent_of_their_mean_size": null}}}]}